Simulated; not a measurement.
{"formula": "Rb2NaI3", "space_group": "Immm", "property": "relaxed structure and formation energy", "method": {"name": "r²SCAN+rVV10", "program": "our DFT code"}, "notes": ["A learned potential took the relaxation's first steps, and DFT finished it. No distortion of lower symmetry was looked for, except any that an order of spins or orbitals brings, so the crystal may be unstable against one.", "The values with spin–orbit coupling rest on a further run, with no atom moved. All the others leave it out. In our tests on six compounds, our DFT code and VASP differed by 0.01 eV per atom on average in the coupling's effect on the formation energy.", "The hull is built from a list of measured and predicted phases of these elements, in the same method. Most of those were relaxed by a learned potential and then loosely by DFT, which in a few left the potential's cell as it was.", "A label such as I1 counts that element's sites, in the structure's order.", "The formation energy is relative to bcc Rb, bcc Na and solid I₂.", "The gap of a halide in r²SCAN+rVV10 is typically 25 to 35% too narrow, by our tests.", "With spin–orbit coupling a gap in r²SCAN+rVV10 is usually too narrow, so it needn't be nearer the real one than the gap without."], "values": {"formation_energy_eV_per_atom": -1.603, "energy_above_hull_meV_per_atom": 28, "cohesive_energy_eV_per_atom": 2.8, "band_gap_eV": 4.18, "gap_is_direct": true, "least_direct_gap_eV": 4.18, "density_g_per_cm3": 3.68, "volume_Å3_per_atom": 43.26, "magnetic_order": "none", "formation_energy_with_spin_orbit_eV_per_atom": -1.589, "band_gap_with_spin_orbit_eV": 3.9, "least_direct_gap_with_spin_orbit_eV": 3.9, "dimensions_of_bonding": 3, "is_polar": false, "nearest_neighbours_Å": {"Na–I": 3.27, "Rb–I": 3.56}, "neighbours": {"Rb": "6 I (2 at 3.56, 2 at 3.57 and 2 at 3.66 Å) [RbI₆ octahedron, angles 83 to 95°]", "Na": "6 I (4 at 3.27 and 2 at 3.55 Å) [NaI₆ octahedron, angles 84 to 96°]", "I1": "2 Na at 3.55 Å and 4 Rb at 3.56 Å", "I2": "2 Na at 3.27 Å and 4 Rb (2 at 3.57 and 2 at 3.66 Å)"}, "lowest_mixture_of_other_formulas": [{"formula": "RbI", "space_group": "Fm-3m", "share_of_atoms": 0.667, "formation_energy_eV_per_atom": -1.71, "structure_is_from": "the Materials Project"}, {"formula": "NaI", "space_group": "Fm-3m", "share_of_atoms": 0.333, "formation_energy_eV_per_atom": -1.472, "structure_is_from": "the Materials Project"}], "energy_above_that_mixture_meV_per_atom": 28}, "structure": {"cell": {"a": 4.866, "b": 7.101, "c": 15.023}, "sites": [["Rb", "4i", 0, 0, 0.3272], ["Na", "2a", 0, 0, 0], ["I", "2d", 0.5, 0, 0.5], ["I", "4j", 0.5, 0, 0.1453]], "relaxed_in": "r²SCAN+rVV10", "before_relaxation": {"source": "a calculated one from the Alexandria database", "space_group": "Immm", "cell": {"a": 4.949, "b": 7.282, "c": 15.401}, "sites": [["Rb", "4i", 0, 0, 0.3278], ["Na", "2a", 0, 0, 0], ["I", "2d", 0.5, 0, 0.5], ["I", "4j", 0.5, 0, 0.1456]]}}, "notes_on_the_results": {"notes": ["Through its 6 I, Na shares edges with 2 Na, and corners with 2 Na (Na–I–Na 180°). That count leaves out Rb.", "Another structure of this formula, one from Alexandria in space group C2/c, is level with the crystal, and has nearly the same volume.", "No moments survive from a start with parallel spins.", "The band gap is direct, at Γ."], "on_the_method": {"known_error": "On compounds with a large volume per atom in our tests, it missed measured formation enthalpies by 0.06 eV per atom and volumes by 1.7% on average. Its competing phases and elements may have used any of our builds. Put on one zero, their energies agreed within 0.13 meV per atom in nine of ten, but about one magnetic run in fifty ended in another state."}}, "run_times": {"relaxation_and_ground_state": ["The learned potential PET-MAD, first guess at the structure, which DFT may not use (6 atoms): 14 s on 4 vCPUs (AMD EPYC).", "Our DFT code, r²SCAN+rVV10 single point, 2 runs (6 atoms): 8 s (24 k-points) and 10 s (48 k-points, spin-polarised) on 4 vCPUs (Intel Xeon).", "Our DFT code, r²SCAN+rVV10 relaxation (6 atoms, 48 k-points, 5 steps): 12 s on 4 vCPUs (Intel Xeon).", "Our DFT code, r²SCAN+rVV10 relaxation (6 atoms, 144 k-points, 3 steps): 11 s on 16 vCPUs (Intel Xeon).", "Our DFT code, r²SCAN+rVV10 single point with band energies, 2 runs (6 atoms, 48 k-points): 8 s (bands at 4 k-points) and 19 s (bands at 42 k-points) on 4 vCPUs (Intel Xeon).", "Our DFT code, r²SCAN+rVV10+SOC single point with band energies (6 atoms, 24 k-points, bands at 9 k-points): 14 s on 4 vCPUs (Intel Xeon).", "Our DFT code, r²SCAN+rVV10+SOC single point with band energies (6 atoms, 24 k-points, with a search for the band edges over many further k-points): 5 s on 16 vCPUs (AMD EPYC).", "Together these used 9.9 vCPU-minutes."]}}